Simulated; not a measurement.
{"formula": "Rh3InSnSe2", "space_group": "R-3m", "property": "Seebeck coefficient against doping and temperature", "of": {"carriers": "holes"}, "method": {"name": "Boltzmann equation at a constant relaxation time, on r²SCAN's bands with spin–orbit coupling", "program": "The DFT code and BoltzTraP2 26.3.1", "known_error": "In our tests on six undoped semimetals at 300 K, it had the wrong sign in four, and missed the measured coefficients by 9 to 177 μV/K. In later tests with the DFT code on ScAs and WSi₂, whose bands overlap by over 1 eV, it had the right signs, and missed their small coefficients by up to 7 μV/K. Our only test on a doped crystal whose bands overlap by over 0.1 eV in r²SCAN was Cu₃SbSe₄, which is really a semiconductor, and there it missed measured coefficients by up to 340 μV/K."}, "notes": ["Each mass is that of one parabolic band with as many holes and the same conductivity or Seebeck coefficient. Those are of the holes alone, and count the undoped crystal's own among them.", "The values without an axis are for grains of all orientations side by side.", "While one sign of carrier conducts, the coefficient depends on how the relaxation time changes with energy, and not on its length. The second set of values has scattering in proportion to the density of states, which in doped crystals missed measurements by more, nearly always falling short, and sometimes had the wrong sign. Among undoped semimetals it had the measured sign in CoSi, NbP, NbAs, TaAs and ScAs, but on r²SCAN's bands not in Fe₂VAl.", "Doping only moves the Fermi level in the static crystal's bands, which is crude at 10²¹ per cm³. Phonon drag and polarons are left out, and whether the crystal can be so doped or so heated isn't calculated."], "caution": "Some of these results are doubtful; see the notes after them.", "structure": {"cell": {"a": 5.733, "c": 13.841}, "sites": [["Rh", "9d", 0.5, 0, 0.5], ["In", "3b", 0, 0, 0.5], ["Sn", "3a", 0, 0, 0], ["Se", "6c", 0, 0, 0.2909]], "relaxed_in": "r²SCAN", "starting_structure": "a calculated one, made by putting other elements into a structure from the Materials Project or the Crystallography Open Database and relaxing it with the learned potential PET-OMat"}, "values": {"net_doping_per_cm3": [1e+18, 1e+19, 1e+20, 1e+21], "seebeck_coefficient_microvolt_per_K": {"300 K": [-17, -17, -15, 21], "600 K": [-17, -16, -13, 30], "900 K": [-8, -8, -4, 32]}, "seebeck_coefficient_with_scattering_by_density_of_states_microvolt_per_K": {"300 K": [30, 30, 33, 16], "600 K": [54, 54, 54, 25], "900 K": [50, 50, 49, 27]}, "seebeck_coefficient_by_axis_microvolt_per_K": {"a": {"300 K": [-19, -18, -16, 18], "600 K": [-21, -21, -18, 23], "900 K": [-15, -14, -11, 23]}, "c": {"300 K": [-14, -14, -12, 28], "600 K": [-7, -7, -3, 42], "900 K": [5, 6, 10, 47]}}, "conductivity_over_relaxation_time_1e18_per_ohm_m_s": {"300 K": [59, 59, 58, 63], "600 K": [64, 64, 63, 69], "900 K": [72, 72, 72, 77]}, "conductivity_over_relaxation_time_by_axis_1e18_per_ohm_m_s": {"a": {"300 K": [61, 61, 60, 62], "600 K": [66, 66, 65, 68], "900 K": [73, 73, 72, 75]}, "c": {"300 K": [55, 54, 54, 64], "600 K": [60, 60, 60, 71], "900 K": [70, 70, 70, 81]}}, "undoped_seebeck_coefficient_microvolt_per_K": {"300 K": -17, "600 K": -17, "900 K": -8}, "undoped_seebeck_coefficient_with_scattering_by_density_of_states_microvolt_per_K": {"300 K": 30, "600 K": 54, "900 K": 50}, "undoped_seebeck_coefficient_by_axis_microvolt_per_K": {"a": {"300 K": -19, "600 K": -21, "900 K": -15}, "c": {"300 K": -14, "600 K": -7, "900 K": 5}}, "undoped_conductivity_over_relaxation_time_1e18_per_ohm_m_s": {"300 K": 59, "600 K": 64, "900 K": 72}, "undoped_conductivity_over_relaxation_time_by_axis_1e18_per_ohm_m_s": {"a": {"300 K": 61, "600 K": 66, "900 K": 73}, "c": {"300 K": 55, "600 K": 60, "900 K": 70}}, "undoped_carriers_of_each_sign_per_cm3": {"300 K": 5.6e+20, "600 K": 6.5e+20, "900 K": 8.2e+20}, "fermi_level_below_the_valence_band_top_eV": {"300 K": [0.85, 0.85, 0.86, 0.98], "600 K": [0.87, 0.87, 0.88, 0.99], "900 K": [0.89, 0.89, 0.9, 0.99]}, "conductivity_mass_in_electron_masses": {"300 K": [0.4, 0.4, 0.41, 0.46], "600 K": [0.42, 0.42, 0.43, 0.49], "900 K": [0.46, 0.46, 0.47, 0.53]}, "seebeck_mass_in_electron_masses": {"300 K": [0.52, 0.52, 0.55, 0.88], "600 K": [0.63, 0.63, 0.65, 0.89], "900 K": [0.73, 0.73, 0.74, 0.92]}, "highest_power_factor_over_relaxation_time_1e10_W_per_m_K2_s": {"300 K": 2.9, "600 K": 6.1, "900 K": 7.7}, "doping_at_that_power_factor_per_cm3": {"300 K": 1e+21, "600 K": 1e+21, "900 K": 1e+21}, "seebeck_coefficient_at_that_power_factor_microvolt_per_K": {"300 K": 21, "600 K": 30, "900 K": 32}, "overlap_of_these_bands_eV": 0.95}, "ground_state": {"method": "r²SCAN", "program": "dft", "energy_above_hull_meV_per_atom": 27, "magnetic_order": "none"}, "notes_on_the_results": {"notes": ["The undoped crystal's own electrons and holes change the coefficient by 10 μV/K or more up to 10²⁰ per cm³ at 300 K, up to 10²¹ at 600 K and up to 10²¹ at 900 K, and the second set's often at heavier doping and lower temperature too. Those values, of which some even have their sign reversed, hang on the overlap, and on giving electrons and holes the same relaxation time. r²SCAN can close a real gap. HSE06 gives these bands no gap.", "The bands have an overlap of 0.95 eV, against an overlap of 1.05 eV without spin–orbit coupling. A narrow gap or an overlap can change much with the method, and these results with it.", "Within 0.3 eV of their top, the valence bands have maxima at the zone-boundary point k = (0, 0, 1.5) (one valley). Here k is in the reciprocal axes of the conventional cell. Valleys with a barrier of under 15 meV between them count as one.", "BoltzTraP2 interpolated the bands from 802 k-points that symmetry leaves distinct, and misses further points in and around the overlap by about 3 meV.", "If the real crystal has a gap, even HSE06 may leave it too narrow or closed, since the structure was relaxed without one, which can move the bonds that set it.", "The undoped values hang on the overlap, and the coefficient above all on the assumption that electrons and holes have the same relaxation time. At 300, 600 and 900 K the two sets disagree even in its sign, so the bands alone don't settle it.", "The highest power factor is sought among the dopings of 10¹⁷ to 10²¹ per cm³ that give the coefficient the carriers' own sign, and leave the Fermi level within 0.5 eV of the overlap. At 300, 600 and 900 K it is still rising at one of those limits. At 300, 600 and 900 K its coefficient is under 100 μV/K in size, so the carriers' own conduction of heat would leave a poor thermoelectric."]}, "run_times": {"this_property": ["r²SCAN+SOC single point with band energies, 4 runs (7 atoms, 432 k-points): from 10 s (bands at 44 k-points) to 40 s (bands at 258 k-points) on 16 vCPUs (AMD EPYC), summing to 2.0 min.", "BoltzTraP2, band interpolation and Boltzmann transport (7 atoms, 9 bands, 802 irreducible k-points): 35 s on 4 vCPUs (AMD EPYC).", "BoltzTraP2, band interpolation and search for valleys (7 atoms, 9 bands, 802 irreducible k-points): 27 s on 4 vCPUs (AMD EPYC).", "Together these used 36 vCPU-minutes."]}}